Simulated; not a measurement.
{"formula": "BaLaS2", "space_group": "P6_3/mmc", "property": "optical response and colour of a metal", "method": {"name": "r²SCAN+rVV10", "program": "dft", "known_error": "In our tests on 21 metals, its reflectance near 633 nm missed the measured one by 4 percentage points in the median, but by 19 to 28 in copper, TiN and AuAl₂, and in an earlier test by 38 in VN."}, "notes": ["The spectrum is that of independent particles, without local fields or spin–orbit coupling. The free electrons' damping isn't calculated, but taken as 0.1 eV. The transitions between bands are smeared by 0.1 eV, and their lifetimes, which would smooth peaks and dips, are left out.", "A reflectance is a flat surface's at normal incidence, and the colour is that of its mirror reflection in daylight. They and ε are means over polarisations. The film is free-standing and has that mean ε, and the sunlight is AM1.5G. The sphere is far smaller than the wavelength, and a value for a range is a mean over photon energy. The dip is the lowest clear local minimum from 390 to 750 nm, and its place is only rough.", "r²SCAN+rVV10 misplaces the f levels of La, so the transitions from or to them are unreliable.", "The lowest plasmon is taken as the first energy at which ε₁ rises through zero with an ε₂ under 2, or under 5 if that zero is sharp. The strongest peak of energy loss can lie far higher."], "caution": "The crystal's structure or ground state is in some doubt; see the notes after the results.", "structure": {"cell": {"a": 4.241, "c": 14.543}, "sites": [["Ba", "2c", "1/3", "2/3", 0.25], ["La", "2a", 0, 0, 0], ["S", "4f", "1/3", "2/3", 0.6126]], "relaxed_in": "r²SCAN+rVV10", "starting_structure": "a calculated one from the Alexandria database"}, "values": {"unscreened_plasma_energy_of_free_electrons_eV": 3.47, "least_unscreened_plasma_energy_over_polarisations_eV": 3.38, "polarisation_of_plasmon_and_onset": "none, as they are those of the mean ε", "lowest_plasmon_eV": 1.75, "interband_onset_eV": null, "width_of_clear_window_above_plasmon_eV": 0.0, "reflectance_percent": {"450 nm": 9, "550 nm": 10, "633 nm": 9, "650 nm": 7}, "permittivity_at_633_nm": {"ε1": 1.8, "ε2": 1.8}, "dip_in_reflectance": {"wavelength_nm": 670, "reflectance_percent": 7}, "interband_ε2": {"0.5 eV": 16, "0.75 eV": 7.1, "1 eV": 3.0, "1.25 eV": 2.8, "1.5 eV": 2.5, "2 eV": 1.8, "3 eV": 0.71, "5 eV": 5.3}, "colour_CIELAB": {"L*": 37, "a*": 1, "b*": 2, "C*": 2}, "sunlight_absorbed_by_an_opaque_piece_percent": 64, "daylight_through_a_10_nm_film_percent": 82, "width_of_hyperbolic_range_eV": 0.0, "absorption_of_a_small_sphere_in_water_um2_per_um3": {"400 to 700 nm": 9.6, "700 to 1350 nm": 30}, "mean_interband_ε2_from_800_to_2500_nm": 5.5}, "ground_state": {"method": "r²SCAN+rVV10", "program": "dft", "energy_above_hull_meV_per_atom": 50, "magnetic_order": "none"}, "notes_on_the_results": {"notes": ["The free electrons' plasma energy is 3.47 eV (3.4 across c and 3.6 along c). With the transitions between bands, the lowest plasmon lies at 1.75 eV, where the mean ε₁ rises through zero and ε₂, with the free electrons' part, is 1.4. By axis, the lowest plasmons are: 1.75 eV across c and 1.72 eV along c.", "Up to 8 eV, the mean ε₂ of the transitions between bands has local peaks of 1.9 at 2.1 eV, 6.3 at 5.2 eV and 8.5 at 7.3 eV. It is already over 1 at 0.3 eV, the lowest energy that is looked at, so no onset is given. But it falls under 1 higher up. Counting only energies below 5 eV, it stays there longest from 2.78 eV, and that stretch ends at 3.59 eV. It is over 1 at the plasmon, so no clear window, in which it would stay under 1, opens there.", "At 633 nm, depending on the polarisation, it reflects 11% across c and 4% along c, a contrast of 7 points.", "Between 0.5 and 5 eV, a small sphere of it in water absorbs with its most prominent peak at 1.34 eV, where its cross-section for each volume is 47 μm² per μm³ and ε is −3.3 + 1.9i for the polarisation that absorbs most. The sphere's plasmon needs ε₁ near −3.5 and a small ε₂.", "From 7.44 eV to 7.66 eV, ε₁ is negative for one polarisation and positive for another. But to count as hyperbolic it has to be larger in size than ε₂ in both, and no such range is 0.05 eV wide. Within that stretch it comes nearest at 7.52 eV, where ε is −0.48 + 7.6i across c and 0.46 + 8.1i along c.", "The remaining notes are on the crystal's structure and ground state.", "Another structure of this formula, one from Alexandria in space group R-3m, lies 23 meV per atom below the crystal."]}, "run_times": {"this_property": ["r²SCAN+rVV10 single point with independent-particle optics (8 atoms, 300 k-points, 130 bands, k·p interpolation between the k-points): 95 s on 4 vCPUs (Intel Xeon)."]}}